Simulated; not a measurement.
{"material": "amorphous SiO₂/largely crystalline HfO₂ with an oxide layer of 75% Mo and 25% La", "family": "dipole layers between amorphous silica and largely crystalline hafnia", "design": {"dopant": "Mo", "codopant": "La", "share": 25}, "added_cations_1e14_per_cm2": {"La": 1.81, "Mo": 5.44}, "method": "Learned potentials made this structure. NEP89 quenched the two films, and PET-MAD relaxed them, and then, with every mass set to 25 u, melted the middle of the stack at 5000 K, held it at 3200 K for 4.5 ps, cooled it to 1400 K in 9 ps and then to 100 K, and relaxed it. r²SCAN at 500 eV (PAW, Γ point, dipole correction) then relaxed it for up to 12 steps, towards 0.12 eV/Å. Atoms tagged 0 stayed where the potentials put them, and those tagged 2 moved as one body. The undoped stacks' and crystalline oxides' values were calculated beforehand in the DFT code, with the same PAW files. A threshold shift is the vacuum step of a blank, which is the same stack with a layer of HfO₂, less this stack's.", "check_against_measurements": "This method missed its check: for six elements, differences between mean shifts were 0.32 V off, where 0.25 was allowed and predicting no change gives 0.44. That supports a large change's direction, and not its size. The other quantities are unchecked. No measured shift was compared for Mo.", "limits": "There is no silicon channel, gate metal or fixed charge, and the layer was put at the interface by hand. The potentials have no explicit long-range electrostatics. PET-MAD's energies favour large dipoles more than r²SCAN's do, so it probably exaggerates differences between layers. The slab's free faces can set its gap. The melt's height is fixed by an assumed volume for each oxide, which the added thickness mostly repeats.", "note": "This is one small glass. Its step scatters from glass to glass by 0.6 to 1.2 V, depending on the layer, so only the mean of many is a prediction. A state's shares are as the DFT code divides it among the atoms, and another division would give other shares.", "zero_of_the_shifts": "The blank only adds HfO₂ to HfO₂, which should shift nothing, yet its vacuum step lies 0.26 ± 0.05 V from that of the stack with no layer, for an unknown cause. So the zero of these shifts is unsure by about that much, and those from the blank were mostly more negative than the measured ones.", "threshold_shift_of_all_cells_V": {"mean": -0.326, "standard_error": 0.084, "cells": 125, "mean_from_the_stack_with_no_layer": -0.053}, "r2SCAN": {"vacuum_step_hafnia_less_silica_eV": -1.43, "slab_gap_eV": 1.721, "highest_filled_state_shares": {"O": 0.92, "Si": 0.04, "Hf": 0.0, "La": 0.04, "Mo": 0.0}, "lowest_empty_state_shares": {"O": 0.37, "Si": 0.0, "Hf": 0.03, "La": 0.0, "Mo": 0.6}, "threshold_shift_V": 0.013, "largest_force_left_eV_per_angstrom": 0.648, "dopants": {"La": {"effective_coordination_number": 5.11, "oxygen_bond_angstrom": 2.388, "share_of_its_oxygens_on_Si": 0.45, "share_of_its_oxygens_on_Hf": 0.27}, "Mo": {"effective_coordination_number": 4.12, "oxygen_bond_angstrom": 1.805, "share_of_its_oxygens_on_Si": 0.12, "share_of_its_oxygens_on_Hf": 0.54}}, "Si_O_Si_bridges": 43, "oxygens_on_one_Si": 10, "O_O_bonds": 0}, "structure_from_the_learned_potentials": {"cell_angstrom": [10.5, 10.5, 31.0], "elements": "O O O O O O Si O O O O O Si Si O O Si O O Si O O Si Si O O O Si O Si Si O O O O O Si O O O Si O O Si Si Si O Si Si Si Si Si O O Si Si O O O O O Si O O Si O O O O O O O Hf O Hf Hf O Hf Hf Hf O Hf O O O O O O O Hf Hf O Hf Hf O O O O Hf O O O Hf O O O O Hf O O O O O Hf O O O Hf Hf Hf O Hf O O O Hf Hf O O O O O O O O O O Hf Hf O O O Hf O O O O O La O O Mo O O O O O O Mo O O O La O Mo O Mo O O O Mo Mo O", "tags": "11011101000011110100001111110101011001101010001011111001111110011000000121112121222212212121211121221121211211122111211112222122112212222121112211111111111111111111111111111", "positions_angstrom": [[9.042, 3.787, 15.357], [4.916, 2.409, 9.782], [5.738, 10.232, 6.511], [5.603, 7.429, 14.03], [2.441, 6.086, 14.604], [7.627, 2.444, 9.303], [6.43, 6.566, 7.739], [1.53, 6.637, 12.203], [1.25, 0.537, 7.624], [0.655, 1.933, 5.504], [3.642, 8.702, 6.949], [6.142, 5.999, 9.261], [5.8, 3.294, 13.061], [5.25, 7.108, 10.179], [10.049, 1.379, 9.325], [5.567, 9.745, 12.816], [0.728, 7.141, 8.14], [2.249, 1.829, 9.728], [9.621, 7.134, 5.594], [8.644, 1.46, 8.478], [10.139, 5.967, 7.898], [3.02, 0.403, 5.831], [5.694, 6.266, 12.883], [1.155, 9.707, 12.98], [7.896, 8.612, 13.456], [8.619, 1.105, 14.781], [9.538, 7.273, 11.749], [1.815, 5.418, 13.233], [0.461, 9.756, 5.398], [6.324, 8.907, 13.955], [0.999, 1.764, 8.661], [4.751, 6.502, 11.581], [2.16, 6.698, 7.488], [0.852, 7.258, 9.73], [7.926, 4.707, 18.986], [4.944, 6.432, 7.025], [1.363, 0.512, 6.008], [6.587, 3.258, 11.615], [0.924, 9.089, 11.509], [7.773, 0.113, 8.252], [6.444, 2.222, 10.392], [8.379, 9.39, 6.082], [3.225, 4.644, 19.93], [7.14, 9.61, 7.139], [4.124, 10.233, 6.889], [3.674, 7.267, 7.66], [4.614, 2.256, 13.084], [10.28, 2.947, 6.489], [0.575, 7.525, 11.285], [8.444, 7.143, 12.924], [3.801, 1.242, 9.692], [8.01, 2.559, 15.222], [2.625, 4.264, 12.538], [0.056, 8.493, 7.545], [9.87, 8.713, 6.092], [5.496, 10.01, 11.251], [2.589, 10.228, 13.3], [4.024, 0.181, 10.9], [5.393, 4.818, 13.473], [8.852, 6.265, 14.226], [0.359, 8.767, 14.114], [9.252, 5.818, 6.541], [8.962, 2.128, 7.027], [5.846, 8.616, 10.468], [9.824, 5.132, 14.855], [9.746, 4.379, 5.898], [3.961, 7.389, 9.255], [6.796, 8.162, 7.802], [7.65, 5.815, 6.947], [4.055, 0.388, 8.382], [0.745, 3.134, 7.804], [6.568, 0.656, 10.841], [5.218, 6.658, 24.071], [3.729, 7.703, 17.199], [5.302, 0.544, 20.212], [6.977, 0.03, 16.98], [5.217, 2.774, 25.545], [6.821, 8.308, 21.543], [3.467, 4.07, 25.175], [10.48, 3.009, 21.446], [1.718, 2.775, 25.547], [6.969, 9.322, 25.172], [10.468, 0.292, 23.786], [6.967, 2.821, 23.59], [6.92, 9.769, 20.129], [5.22, 8.027, 25.542], [5.217, 10.467, 25.597], [5.446, 4.096, 21.059], [3.465, 2.82, 23.59], [10.466, 8.258, 21.478], [3.468, 9.321, 25.172], [8.741, 1.708, 21.969], [6.965, 4.071, 25.175], [8.686, 0.301, 20.344], [3.644, 1.854, 20.034], [10.307, 6.426, 20.514], [3.468, 0.293, 23.783], [4.189, 7.357, 19.716], [8.715, 6.657, 24.073], [10.471, 8.071, 23.586], [1.73, 9.408, 21.202], [5.201, 7.06, 22.04], [10.468, 9.318, 25.174], [1.777, 1.677, 21.873], [3.469, 5.543, 23.785], [0.33, 0.241, 16.126], [1.683, 4.205, 21.837], [1.717, 6.657, 24.07], [6.792, 7.0, 19.813], [0.377, 4.726, 13.699], [7.047, 1.893, 19.998], [8.718, 8.026, 25.543], [8.717, 10.468, 25.602], [7.099, 3.165, 21.572], [3.558, 9.884, 19.17], [4.341, 2.609, 16.634], [10.468, 2.818, 23.593], [9.969, 8.972, 17.792], [1.869, 0.705, 20.032], [3.626, 3.24, 21.5], [4.921, 9.575, 21.567], [5.219, 1.408, 24.072], [3.469, 8.07, 23.588], [1.717, 5.216, 25.598], [5.217, 5.217, 25.599], [1.913, 6.347, 16.46], [1.717, 1.407, 24.074], [8.719, 2.776, 25.547], [6.298, 8.537, 17.667], [7.348, 2.136, 16.655], [8.714, 5.217, 25.601], [6.966, 5.543, 23.785], [1.86, 6.852, 21.758], [6.971, 8.072, 23.587], [1.717, 8.025, 25.541], [6.97, 0.295, 23.784], [1.718, 10.466, 25.6], [3.506, 8.178, 21.484], [10.466, 4.071, 25.176], [5.276, 1.715, 21.98], [0.078, 5.767, 16.135], [8.372, 6.927, 21.727], [8.719, 1.408, 24.075], [10.465, 5.543, 23.787], [5.584, 5.671, 17.648], [8.76, 9.466, 21.915], [5.63, 0.781, 18.165], [10.45, 1.429, 20.083], [5.963, 3.246, 18.197], [2.476, 4.523, 17.139], [8.64, 0.003, 18.15], [8.53, 6.112, 19.814], [1.9, 1.905, 18.147], [6.274, 9.789, 15.286], [1.822, 2.445, 15.256], [1.2, 9.954, 18.455], [9.848, 9.11, 19.799], [0.104, 0.491, 13.232], [9.836, 10.191, 14.874], [8.79, 4.253, 21.319], [8.845, 9.092, 16.002], [0.478, 4.13, 19.642], [2.441, 2.051, 12.913], [7.193, 6.376, 12.251], [2.757, 9.322, 17.563], [1.733, 6.499, 18.759], [1.613, 5.398, 20.154], [9.058, 7.086, 18.398], [3.189, 10.448, 16.406], [6.89, 2.923, 14.186], [2.6, 2.774, 16.778], [5.347, 7.23, 18.354], [1.263, 8.286, 16.781]]}, "structure_after_r2SCAN": {"cell_angstrom": [10.5, 10.5, 31.0], "elements": "O O O O O O Si O O O O O Si Si O O Si O O Si O O Si Si O O O Si O Si Si O O O O O Si O O O Si O O Si Si Si O Si Si Si Si Si O O Si Si O O O O O Si O O Si O O O O O O O Hf O Hf Hf O Hf Hf Hf O Hf O O O O O O O Hf Hf O Hf Hf O O O O Hf O O O Hf O O O O Hf O O O O O Hf O O O Hf Hf Hf O Hf O O O Hf Hf O O O O O O O O O O Hf Hf O O O Hf O O O O O La O O Mo O O O O O O Mo O O O La O Mo O Mo O O O Mo Mo O", "tags": "11011101000011110100001111110101011001101010001011111001111110011000000121112121222212212121211121221121211211122111211112222122112212222121112211111111111111111111111111111", "positions_angstrom": [[9.379, 3.716, 15.654], [4.918, 2.384, 9.776], [5.738, 10.232, 6.511], [5.813, 7.388, 13.996], [2.616, 5.872, 14.271], [7.622, 2.479, 9.249], [6.43, 6.566, 7.739], [1.639, 5.695, 11.747], [1.25, 0.537, 7.624], [0.655, 1.933, 5.504], [3.642, 8.702, 6.949], [6.142, 5.999, 9.261], [6.239, 3.281, 13.133], [5.257, 7.091, 10.177], [10.044, 1.372, 9.322], [5.854, 9.739, 12.816], [0.728, 7.141, 8.14], [2.259, 1.787, 9.702], [9.621, 7.134, 5.594], [8.644, 1.46, 8.478], [10.139, 5.967, 7.898], [3.02, 0.403, 5.831], [5.915, 6.204, 12.873], [1.739, 9.103, 13.288], [8.154, 8.492, 13.486], [9.289, 1.15, 14.433], [9.884, 7.112, 11.95], [1.949, 4.834, 13.112], [0.461, 9.756, 5.398], [6.587, 8.84, 13.95], [0.999, 1.764, 8.661], [4.914, 6.441, 11.61], [2.16, 6.698, 7.488], [0.872, 7.261, 9.73], [8.788, 4.674, 18.86], [4.944, 6.432, 7.025], [1.363, 0.512, 6.008], [6.603, 3.273, 11.54], [1.714, 8.347, 11.877], [7.773, 0.113, 8.252], [6.457, 2.228, 10.336], [8.379, 9.39, 6.082], [3.772, 4.482, 19.945], [7.14, 9.61, 7.139], [4.124, 10.233, 6.889], [3.674, 7.267, 7.66], [5.31, 2.087, 13.588], [10.28, 2.947, 6.489], [0.884, 7.065, 11.313], [8.683, 6.999, 13.006], [3.794, 1.222, 9.716], [8.515, 2.462, 15.057], [2.763, 3.513, 12.817], [0.056, 8.493, 7.545], [9.87, 8.713, 6.092], [5.622, 9.995, 11.257], [3.155, 9.515, 13.816], [4.105, 0.204, 11.002], [5.653, 4.759, 13.517], [9.009, 6.096, 14.317], [0.681, 8.439, 14.384], [9.252, 5.818, 6.541], [8.962, 2.128, 7.027], [5.853, 8.602, 10.461], [10.06, 5.021, 14.929], [9.746, 4.379, 5.898], [3.961, 7.389, 9.255], [6.796, 8.162, 7.802], [7.65, 5.815, 6.947], [4.055, 0.388, 8.382], [0.745, 3.134, 7.804], [6.63, 0.663, 10.783], [5.834, 6.697, 24.186], [4.211, 7.509, 17.13], [5.956, 0.525, 20.334], [7.418, -0.192, 17.026], [5.833, 2.813, 25.659], [7.484, 8.231, 21.647], [4.083, 4.109, 25.289], [11.061, 3.073, 21.545], [2.334, 2.814, 25.661], [7.584, 9.36, 25.286], [11.084, 0.33, 23.9], [7.583, 2.859, 23.704], [7.549, 9.718, 20.266], [5.836, 8.065, 25.657], [5.833, 10.505, 25.711], [6.019, 4.023, 21.08], [4.081, 2.858, 23.704], [11.013, 8.242, 21.587], [4.083, 9.36, 25.286], [9.331, 1.744, 22.082], [7.581, 4.109, 25.289], [9.284, 0.313, 20.455], [4.203, 1.637, 20.228], [10.886, 6.461, 20.527], [4.083, 0.331, 23.897], [4.923, 7.218, 19.813], [9.331, 6.695, 24.187], [11.087, 8.11, 23.7], [2.355, 9.402, 21.309], [5.829, 7.045, 22.147], [11.084, 9.357, 25.288], [2.341, 1.714, 21.991], [4.085, 5.582, 23.9], [0.787, 0.197, 16.085], [2.293, 4.232, 21.962], [2.333, 6.695, 24.184], [7.569, 6.87, 20.008], [0.476, 4.449, 13.736], [7.684, 1.866, 20.1], [9.334, 8.064, 25.658], [9.333, 10.506, 25.716], [7.676, 3.16, 21.69], [4.145, 9.616, 19.212], [4.884, 2.867, 17.041], [11.084, 2.857, 23.707], [10.468, 9.037, 17.859], [2.396, 0.652, 20.222], [4.216, 3.167, 21.565], [5.503, 9.544, 21.634], [5.834, 1.446, 24.186], [4.085, 8.108, 23.702], [2.333, 5.255, 25.712], [5.833, 5.255, 25.713], [2.249, 6.367, 16.107], [2.333, 1.445, 24.188], [9.335, 2.815, 25.661], [6.82, 8.398, 17.821], [7.721, 1.809, 16.326], [9.33, 5.255, 25.715], [7.582, 5.581, 23.899], [2.459, 6.849, 21.907], [7.587, 8.11, 23.701], [2.333, 8.064, 25.656], [7.586, 0.333, 23.898], [2.334, 10.505, 25.714], [4.13, 8.137, 21.568], [11.082, 4.109, 25.29], [5.92, 1.714, 22.091], [0.423, 5.771, 16.077], [9.14, 7.002, 21.976], [9.335, 1.447, 24.19], [11.081, 5.582, 23.901], [6.176, 5.501, 17.836], [9.408, 9.522, 22.013], [6.23, 0.731, 18.287], [11.03, 1.461, 20.21], [6.936, 3.153, 18.157], [2.821, 4.786, 17.187], [9.118, 0.006, 18.235], [9.196, 6.099, 19.781], [2.468, 2.09, 18.441], [6.593, 9.651, 15.324], [2.483, 2.406, 15.62], [1.747, 10.091, 18.433], [10.506, 9.15, 19.872], [0.843, 0.036, 13.245], [10.288, 10.123, 14.843], [9.342, 4.272, 21.365], [9.226, 9.177, 16.053], [1.066, 4.188, 19.746], [3.221, 1.404, 13.534], [7.422, 6.305, 12.259], [3.227, 9.255, 17.694], [2.48, 6.746, 19.159], [2.264, 5.407, 20.284], [9.657, 7.198, 18.389], [3.797, 10.352, 16.57], [7.679, 3.144, 13.895], [3.139, 2.991, 17.11], [5.67, 7.118, 18.226], [1.746, 8.204, 16.908]]}, "run_times": ["melt and quench of 2 cells with the learned potential PET-MAD, 64 runs (173 atoms): 2,351 to 5,609 s each on 4 vCPUs (AMD EPYC, Intel Xeon).", "r²SCAN relaxation, 127 runs (173 atoms): 161 to 933 s each on 16 vCPUs (AMD EPYC, Intel Xeon).", "HSE06 single point, 4 runs (173 atoms): 524 to 1,061 s each on 16 vCPUs (AMD EPYC, Intel Xeon)."]}